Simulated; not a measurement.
{"formula": "KLiBaCl4", "space_group": "P2_1/m", "property": "band gap", "method": {"name": "HSE06, without phonons or spin–orbit coupling, but for the values that name the coupling", "program": "dft"}, "structure": {"cell": {"a": 6.48, "b": 6.827, "c": 8.946, "beta": 110.88}, "sites": [["K", "2e", 0.1822, 0.25, 0.0374], ["Li", "2e", 0.7665, 0.25, 0.1983], ["Ba", "2e", 0.283, 0.25, 0.5793], ["Cl", "2e", 0.5696, 0.25, 0.3683], ["Cl", "2e", 0.6057, 0.25, 0.9257], ["Cl", "4f", -0.0135, 0.4967, 0.7191]], "relaxed_in": "r²SCAN+rVV10", "starting_structure": "a calculated one from the Alexandria database"}, "values": {"band_gap_eV": 6.4, "gap_type": "direct", "valence_top_at": "Γ", "conduction_bottom_at": "Γ", "least_direct_gap_eV": 6.4, "band_gap_with_spin_orbit_eV": 6.39}, "ground_state": {"method": "r²SCAN+rVV10", "program": "dft", "energy_above_hull_meV_per_atom": 40, "band_gap_eV": 5.66, "magnetic_order": "none"}, "notes_on_the_results": {"notes": ["The gap with spin–orbit coupling is HSE06's, less the 0.01 eV that the coupling takes from the gap in r²SCAN on this structure."], "on_the_method": {"known_error": "In our tests on 19 halides to which it gave over 6 eV, HSE06 was 2 eV narrower than the measured gap on average."}}, "run_times": {"this_property": ["HSE06 single point with band energies (14 atoms, 20 k-points, bands at 7 k-points): 16 s on 16 vCPUs (Intel Xeon).", "r²SCAN single point (14 atoms, 24 k-points): 14 s on 4 vCPUs (Intel Xeon).", "r²SCAN single point (14 atoms, 120 k-points): 8 s on 16 vCPUs (Intel Xeon).", "r²SCAN single point with band energies (14 atoms, 24 k-points, bands at 84 k-points): 11 s on 16 vCPUs (Intel Xeon).", "r²SCAN single point with band energies (14 atoms, 24 k-points, bands at 22 k-points): 25 s on 4 vCPUs (Intel Xeon).", "r²SCAN+SOC single point with band energies (14 atoms, 24 k-points, with a search for the band edges over many further k-points): 9 s on 16 vCPUs (AMD EPYC).", "Together these used 14 vCPU-minutes.", "Of these, the runs added for a study of the band edges with spin–orbit coupling (methods run: r²SCAN, r²SCAN+SOC) used 10 vCPU-minutes.", "A calculation may also rest on runs that weren't added for it."]}}